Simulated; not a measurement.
{"formula": "ZrNiBi", "space_group": "F-43m", "property": "electron–phonon coupling and superconductivity", "method": {"name": "Harmonic phonons and their coupling to the electrons by linear response in r²SCAN, without spin–orbit coupling, and then the isotropic Eliashberg equations, with an assumed μ* of 0.13, the conventional value (arXiv:cond-mat/9604124), which we take at the phonons' root mean square energy", "program": "dft", "known_error": "In our tests on 39 superconductors it gave 0.3 to 5.5 times the measured transition temperature, and typically 1.3 times, on 20 its λ was typically 1.5 times the value inferred from experiment, and a few metals that hardly superconduct, or don't, got transitions of up to 12 K."}, "notes": ["The mesh of phonons stands for a supercell 13 Å wide. The electrons' smearing of 0.4 eV, with which the phonons were calculated, can hide a weak charge-density wave. For the sums over the Fermi surface, the phonons and their coupling were interpolated onto a much denser mesh.", "Spin fluctuations are left out, and if they are strong here they would lower the transition, or remove it. Spin–orbit coupling is left out, which may matter with Bi.", "In our test, V and two compounds of Ni got three to five times their measured transitions, and other crystals that are rich in V, Cr or Ni may too.", "Our own script gets the gap at 0 K, which is Δ and not 2Δ, from the isotropic transition by Mitrović's fit, the coherence length from that gap, and the penetration depth from λ and the plasma energy, as means over directions for a crystal without defects.", "The remaining notes are on the crystal's structure and ground state.", "A real form can lie above another if it is made at high pressure or temperature. DFT can also misrank two forms, as r²SCAN puts rutile above anatase, and hcp Co above bcc."], "caution": "Some of these results are doubtful; see the notes after them.", "values": {"electron_phonon_coupling_lambda": 0.65, "lambda_by_the_element_that_moves": {"Zr": 0.21, "Ni": 0.17, "Bi": 0.27}, "three_lowest_branches_share_of_lambda_percent": 50, "most_strongly_coupled_share_of_the_zone_that_gives_half_of_lambda_percent": 37, "superconducting_temperature_K": 2.6, "superconducting_temperature_at_other_mu_star_K": {"0.10": 3.6, "0.16": 1.7}, "superconducting_temperature_anisotropic_K": 2.7, "superconducting_temperature_by_mcmillans_formula_K": 2.8, "superconducting_temperature_by_allen_and_dynes_formula_K": 2.9, "superconducting_gap_meV": 0.4, "gap_spread_percent": 30, "london_penetration_depth_nm": 60, "coherence_length_nm": 140, "sommerfeld_coefficient_with_phonon_enhancement_mJ_per_K2_per_mol_of_formula_units": 8.1, "states_of_both_spins_at_fermi_level_per_eV_per_atom": 0.69, "plasma_energy_eV": 4.2, "root_mean_square_fermi_speed_1e6_m_per_s": 0.45, "coupling_weighted_logarithmic_mean_phonon_energy_meV": 12, "coupling_weighted_root_mean_square_phonon_energy_meV": 14, "lambda_times_mean_square_phonon_energy_meV2": 130, "phonon_energy_below_which_half_of_lambda_lies_meV": 13, "highest_phonon_energy_meV": 24}, "structure": {"cell": {"a": 6.24}, "sites": [["Zr", "4a", 0, 0, 0], ["Ni", "4c", 0.25, 0.25, 0.25], ["Bi", "4b", 0.5, 0.5, 0.5]], "relaxed_in": "r²SCAN", "starting_structure": "a calculated one from the Materials Project"}, "ground_state": {"method": "r²SCAN", "program": "dft", "energy_above_hull_meV_per_atom": 88, "magnetic_order": "none"}, "notes_on_the_results": {"notes": ["The density of states is averaged over much less than 0.1 eV, and a mean over that range differs from it.", "The anisotropic transition temperature is from equations that let the gap vary over the Fermi surface, and follow the density of states away from the Fermi level. At a quarter of that temperature, the middle 90% of the states at the Fermi level have gaps of 0.35 to 0.47 meV, a spread of 30% of their mean.", "With an eighth of the points on the mesh for the Fermi surface, λ comes out within 1%, and the transition within 0.1 K. The full mesh's density of states is within 3% of the converged one. The phonons' own mesh wasn't refined. The phonons were calculated directly at none of the wavevectors that would double the primitive cell, so an instability there could be missed.", "The remaining notes are on the crystal's structure and ground state.", "Another structure of this formula, one from Alexandria in space group Pmma, lies 43 meV per atom below the crystal."]}, "run_times": {"this_property": ["r²SCAN single point (3 atoms, 5×5×5 k-mesh): 4 s on 4 vCPUs (AMD EPYC).", "r²SCAN relaxation, 2 runs (3 atoms): 8 s (9×9×9 k-mesh, 3 steps) and 9 s (15×15×15 k-mesh, 2 steps) on 4 vCPUs (AMD EPYC).", "r²SCAN DFPT electron–phonon coupling with its ground state, Boltzmann resistivity and Eliashberg equations (3 atoms, 9×9×9 k-mesh, 3×3×3 q-mesh, 22×22×22 fine k- and q-mesh): 6.8 min on 16 vCPUs (AMD EPYC).", "Together these used 1.8 vCPU-hours."]}}